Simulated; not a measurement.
{"formula": "K2NaNpCl6", "space_group": "P2_1/c", "property": "relaxed structure and formation energy", "method": {"name": "r²SCAN+rVV10", "program": "dft", "known_error": "On compounds of Pa to Cm in our tests, with or without rVV10, it missed over 50 measured formation enthalpies by 0.07 to 0.08 eV per atom and 147 volumes by 2.2% on average."}, "notes": ["A learned potential took the relaxation's first steps, and DFT finished it. No distortion of lower symmetry was looked for, except any that an order of spins or orbitals brings, so the crystal may be unstable against one.", "The values with spin–orbit coupling rest on a further run, with no atom moved and the spins started along c. All the others leave it out. With Pa to Cm we haven't tested the coupling's effect on the formation energy against measurement, and it can differ much between functionals and between programs.", "The hull is built from a list of measured and predicted phases of these elements, in the same method. Most of those were relaxed by a learned potential and then loosely by DFT, which in a few left the potential's cell as it was.", "In our tests the cohesive energies of Th to Cm missed by up to 1 eV per atom.", "A label such as Cl1 counts that element's sites, in the structure's order.", "The formation energy is relative to bcc K, bcc Na, α-Np and Cl₂ molecules.", "Our list of phases has no other structure of this formula, so none was compared.", "A partly filled 5f shell has several states in r²SCAN, and a calculation can end in one that is up to 0.1 eV per atom above the lowest, with another gap and another ranking of the magnetic orders.", "The moments on neptunium are the spins alone, without the orbital moment, which opposes the spin and is usually as large or larger. The real moments on neptunium, and their order, may be quite different, or they may vanish.", "Neptunium has no stable isotope, so this crystal is radioactive.", "With spin–orbit coupling a gap in r²SCAN+rVV10 is usually too narrow, so it needn't be nearer the real one than the gap without.", "r²SCAN+rVV10 can choose the wrong magnetic order, or give one to a crystal that really has none."], "caution": "Some of these results are doubtful; see the notes after them.", "structure": {"cell": {"a": 7.125, "b": 7.708, "c": 12.473, "beta": 123.74}, "sites": [["K", "4e", 0.2198, 0.0807, 0.7497], ["Na", "2a", 0, 0, 0], ["Np", "2d", 0.5, 0, 0.5], ["Cl", "4e", 0.1311, 0.1925, 0.4417], ["Cl", "4e", 0.2606, 0.6975, 0.4447], ["Cl", "4e", 0.364, 0.0391, 0.2491]], "relaxed_in": "r²SCAN+rVV10", "before_relaxation": {"source": "a calculated one from the Alexandria database", "space_group": "P2_1/c", "cell": {"a": 7.374, "b": 7.792, "c": 12.875, "beta": 124.46}, "sites": [["K", "4e", 0.2263, 0.07, 0.7501], ["Na", "2a", 0, 0, 0], ["Np", "2d", 0.5, 0, 0.5], ["Cl", "4e", 0.146, 0.1956, 0.4432], ["Cl", "4e", 0.256, 0.7063, 0.4446], ["Cl", "4e", 0.3634, 0.0397, 0.2543]]}}, "values": {"formation_energy_eV_per_atom": -2.35, "energy_above_hull_meV_per_atom": 41, "cohesive_energy_eV_per_atom": 3.93, "band_gap_eV": 1.9, "gap_is_direct": true, "least_direct_gap_eV": 1.9, "density_g_per_cm3": 3.21, "volume_Å3_per_atom": 28.48, "magnetic_order": "ferromagnetic", "kind_of_order_is_decided_in_this_method": false, "net_moment_μB_per_formula_unit": 4.0, "formation_energy_with_spin_orbit_eV_per_atom": -2.326, "band_gap_with_spin_orbit_eV": 1.75, "dimensions_of_bonding": 3, "is_polar": false, "nearest_neighbours_Å": {"Np–Cl": 2.73, "Na–Cl": 2.74, "K–Cl": 3.1}, "neighbours": {"K": "8 Cl at 3.10 to 3.66 Å [1 more Cl at 4.27 Å]", "Na": "6 Cl (2 at 2.74, 2 at 2.77 and 2 at 2.79 Å) [NaCl₆ octahedron]", "Np": "6 Cl (2 at 2.73 and 4 at 2.74 Å) [NpCl₆ octahedron]", "Cl1": "1 Np at 2.74 Å, 1 Na at 2.79 Å and 3 K (1 at 3.12, 1 at 3.30 and 1 at 3.63 Å)", "Cl2": "1 Np at 2.74 Å, 1 Na at 2.77 Å and 3 K (1 at 3.13, 1 at 3.36 and 1 at 3.66 Å)", "Cl3": "1 Np at 2.73 Å, 1 Na at 2.74 Å and 2 K at 3.10 and 3.11 Å"}, "lowest_mixture_of_other_formulas": [{"formula": "K2NpCl5", "space_group": "Pnma", "share_of_atoms": 0.8, "formation_energy_eV_per_atom": -2.452, "structure_is_by_analogy": true}, {"formula": "NaCl", "space_group": "Fm-3m", "share_of_atoms": 0.2, "formation_energy_eV_per_atom": -2.147, "structure_is_from": "the Materials Project"}], "energy_above_that_mixture_meV_per_atom": 41}, "notes_on_the_results": {"notes": ["Through its 6 Cl, Na shares corners with 6 Np. Through its 6 Cl, Np shares corners with 6 Na. That count leaves out K.", "The magnetic order is undecided, since the lowest states are too close to rank with confidence. The spins lie 7.1 Å or more apart and hardly couple, so they would be paramagnetic at all but the lowest temperatures.", "The band gap is direct, at the zone-boundary point k = (0.5, 0, 0). Both edges of the gap belong to the majority spin. The valence bands are as high at Γ, to within 0.01 eV. r²SCAN puts the filled 5f levels of neptunium too high and the empty ones too low, so the real gap may be much wider than r²SCAN's, as it was by 1.5 to 2 eV in our tests of three dioxides. Here k is in the reciprocal axes of the conventional cell."]}, "run_times": {"relaxation_and_ground_state": ["The learned potential PET-OMat, first guess at the structure, which DFT may not use (20 atoms): 18 s on 4 vCPUs (Intel Xeon).", "r²SCAN+rVV10 single point, 12 runs (spin-polarised): from 20 s (20 atoms, 12 k-points, light settings) to 6.1 min (40 atoms, 48 k-points) on 16 vCPUs, summing to 21 min.", "r²SCAN+rVV10 single point (20 atoms, 12 k-points, spin-polarised, light settings): 45 s on 4 vCPUs (Intel Xeon).", "r²SCAN+rVV10 relaxation (20 atoms, 24 k-points, spin-polarised, 6 steps): 4.2 min on 16 vCPUs (Intel Xeon).", "r²SCAN+rVV10 single point with band energies, 3 runs (20 atoms, spin-polarised): from 87 s (12 k-points, bands at 19 k-points) to 4.2 min (96 k-points, bands at 45 k-points) on 16 vCPUs (Intel Xeon), summing to 8.4 min.", "r²SCAN+rVV10+SOC single point with band energies, 2 runs (20 atoms, 12 k-points): 5.5 min (bands at 19 k-points) and 41 min (with a search for the band edges over many further k-points) on 16 vCPUs (Intel Xeon).", "Together these used 21 vCPU-hours."]}}